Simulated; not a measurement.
{"material": "amorphous Y₀.₈Pr₀.₂O₁.₅ on Si", "family": "amorphous insulators on silicon, germanium and other cubic channels", "design": {"channel": "Si", "host": "Y", "guest": "Pr", "share": 0.2, "nitrogen": 0}, "what": "one cell of amorphous Y₀.₈Pr₀.₂O₁.₅", "formula": "Pr8Y32O60", "method": "Quenched from the melt with the learned potential PET-MAD, which also gave the vibrations, and relaxed with its cell in r²SCAN (our DFT code). The gap with vibrations is from one snapshot, so its difference from the gap at rest is noisy. A gap is at Γ. It passes over one filled level for every 20 anions, and up to as many empty ones that are spread over fewer than ten atoms. The optical permittivity is from r²SCAN in VASP.", "check_against_measurements": {"summary": "This method failed its check, against internal photoemission from one group on 12 channels and photoemission from seven groups on silicon. Between channels, a change in the insulator's conduction edge over the channel's valence edge was 0.68 eV off (root mean square), where 0.5 was allowed and predicting no change gives 0.70. A change of insulator was 0.69 eV off for electrons, against 0.64, and 0.87 for holes, against 0.92. Without silica, both were about twice as far off as predicting no change. Against internal photoemission, the conduction edges of insulators other than silica lay 0.5 eV too low on silicon, on average, and 0.5 eV too high on germanium. Barriers for holes were 0.7 eV too high on average, and Al₂O₃'s and HfO₂'s on silicon 0.9 to 2.3 eV too high. Nine of the alloy channels weren't compared, SiGe among them. The channel's gap, which the barrier for electrons subtracts, is unchecked, as are the density, the permittivity and the bonds.", "properties": {}}, "known_limit": "Where our DFT code holds a lanthanide's 4f shell in the core, it uses pslibrary's PAW files with an added f projector. That projector was set by agreement with VASP, so a repeat in VASP isn't wholly independent.", "caveats": ["The learned potential treated Pr as La. DFT has Pr with its 4f shell in the core, so the edges leave out any 4f levels.", "By our own rule, a cell is partly crystallised if its cations' strongest Bragg peak is over half a perfect crystal's. Glassy ones have 0.15 to 0.4 of it, and some lie between.", "The hybrid's gaps of these glasses can miss those of real films by about 2 eV either way. Silica's is 9.9 eV against a measured 8.9 (Afanas'ev and Stesmans, 2000)."], "quench_ps": 13.8, "partly_crystallised": false, "density_g_cm3": 5.177, "optical_permittivity_zz": 3.834, "gap_ev": {"r2scan": 3.802, "hse06": 4.783, "dielectric_dependent_pbe0": 5.611, "dielectric_dependent_pbe0_with_vibrations": 5.418}, "cations": {"Pr": {"anions_around": 6.375, "median_bond_angstrom": 2.466}, "Y": {"anions_around": 5.906, "median_bond_angstrom": 2.271}}, "largest_force_left_ev_angstrom": 0.025, "structure_from_learned_potential": {"lattice_angstrom": [[11.691, 0.0, 0.0], [0.0, 11.691, 0.0], [0.0, 0.0, 11.691]], "sites_fractional": [["Pr", 0.6699, 0.3078, 0.6431], ["O", 0.2131, 0.2244, 0.2394], ["O", 0.2533, 0.8115, 0.5553], ["Y", 0.768, 0.0527, 0.687], ["Y", 0.9265, 0.5931, 0.0644], ["Y", 0.3974, 0.7068, 0.8881], ["Y", 0.312, 0.2408, 0.6338], ["Y", 0.3124, 0.9456, 0.6726], ["O", 0.8331, 0.2365, 0.9985], ["O", 0.0451, 0.7648, 0.4348], ["O", 0.4231, 0.8889, 0.8239], ["Y", 0.948, 0.0874, 0.9879], ["O", 0.1217, 0.2243, 0.6034], ["Y", 0.591, 0.7981, 0.7094], ["O", 0.2828, 0.3642, 0.7728], ["Y", 0.0316, 0.0963, 0.7034], ["Y", 0.47, 0.0464, 0.8972], ["O", 0.816, 0.4554, 0.5753], ["Pr", 0.1403, 0.6566, 0.6172], ["Y", 0.6445, 0.5556, 0.9049], ["O", 0.1336, 0.9394, 0.7341], ["O", 0.5413, 0.4552, 0.579], ["Y", 0.912, 0.3398, 0.8547], ["O", 0.0108, 0.1102, 0.1597], ["Y", 0.192, 0.0518, 0.149], ["Pr", 0.5065, 0.614, 0.2022], ["O", 0.2472, 0.6316, 0.7881], ["O", 0.9235, 0.0283, 0.5656], ["Y", 0.7158, 0.3852, 0.2048], ["Pr", 0.7175, 0.8449, 0.0086], ["Pr", 0.0389, 0.3305, 0.1789], ["O", 0.7007, 0.1353, 0.525], ["Y", 0.6629, 0.2358, 0.9453], ["O", 0.5668, 0.2808, 0.0971], ["Pr", 0.6031, 0.1002, 0.204], ["Y", 0.8995, 0.8437, 0.5356], ["O", 0.0897, 0.6674, 0.9894], ["Y", 0.3718, 0.2908, 0.1534], ["O", 0.7536, 0.2072, 0.2673], ["O", 0.1091, 0.0151, 0.3462], ["Y", 0.8527, 0.1252, 0.4062], ["O", 0.1186, 0.5236, 0.2339], ["O", 0.483, 0.901, 0.5784], ["O", 0.809, 0.6955, 0.4381], ["O", 0.3567, 0.1205, 0.0404], ["Y", 0.4002, 0.5086, 0.6974], ["Y", 0.9739, 0.9046, 0.2213], ["O", 0.0678, 0.515, 0.4822], ["O", 0.9918, 0.2615, 0.4012], ["O", 0.2949, 0.6956, 0.3304], ["O", 0.3912, 0.448, 0.2647], ["O", 0.6269, 0.0321, 0.009], ["Y", 0.4756, 0.354, 0.4175], ["O", 0.9664, 0.7426, 0.69], ["O", 0.7182, 0.3875, 0.8378], ["Y", 0.505, 0.0661, 0.4836], ["Y", 0.6836, 0.8228, 0.3464], ["O", 0.4663, 0.5326, 0.8709], ["O", 0.2314, 0.3388, 0.031], ["O", 0.3357, 0.1137, 0.7775], ["O", 0.5913, 0.7442, 0.8977], ["O", 0.1675, 0.8676, 0.1889], ["O", 0.0067, 0.4705, 0.7446], ["O", 0.8826, 0.4741, 0.2204], ["O", 0.2879, 0.3342, 0.4632], ["O", 0.3073, 0.5691, 0.5393], ["Y", 0.4104, 0.7244, 0.5007], ["O", 0.6294, 0.4513, 0.3491], ["Y", 0.9585, 0.6051, 0.3498], ["Pr", 0.0393, 0.8456, 0.8747], ["O", 0.9017, 0.9997, 0.8193], ["Y", 0.239, 0.4991, 0.3788], ["O", 0.4896, 0.2352, 0.5702], ["Y", 0.8606, 0.5976, 0.7284], ["O", 0.6543, 0.7768, 0.1728], ["O", 0.3583, 0.6726, 0.0688], ["O", 0.6866, 0.6339, 0.6884], ["Y", 0.1685, 0.1763, 0.4176], ["O", 0.9066, 0.9062, 0.0442], ["O", 0.45, 0.6875, 0.6798], ["Y", 0.6775, 0.5655, 0.5004], ["O", 0.7377, 0.8822, 0.63], ["O", 0.8731, 0.2355, 0.6902], ["O", 0.568, 0.9653, 0.3416], ["O", 0.8259, 0.644, 0.9127], ["Y", 0.2272, 0.1957, 0.9084], ["O", 0.84, 0.9386, 0.3497], ["O", 0.307, 0.0713, 0.523], ["Pr", 0.1703, 0.4865, 0.9012], ["O", 0.5619, 0.6862, 0.3975], ["O", 0.4686, 0.1959, 0.3152], ["Y", 0.1921, 0.6863, 0.153], ["O", 0.9666, 0.7173, 0.2016], ["O", 0.6507, 0.5264, 0.089], ["O", 0.6181, 0.137, 0.79], ["Y", 0.1941, 0.8576, 0.3869], ["O", 0.9966, 0.4323, 0.0009], ["O", 0.1332, 0.0262, 0.9732], ["Y", 0.9867, 0.3643, 0.5689], ["O", 0.0462, 0.2109, 0.8643]]}, "structure_after_r2scan": {"lattice_angstrom": [[11.728, -0.103, 0.116], [-0.103, 11.605, 0.037], [0.116, 0.037, 11.626]], "sites_fractional": [["Pr", 0.6686, 0.3069, 0.6443], ["O", 0.2148, 0.2263, 0.2397], ["O", 0.2524, 0.8085, 0.5563], ["Y", 0.7692, 0.0537, 0.6825], ["Y", 0.9223, 0.5949, 0.0649], ["Y", 0.396, 0.7046, 0.8909], ["Y", 0.3099, 0.2386, 0.6325], ["Y", 0.3097, 0.9431, 0.6748], ["O", 0.8277, 0.231, 0.9952], ["O", 0.0473, 0.7652, 0.4314], ["O", 0.4189, 0.8875, 0.826], ["Y", 0.9474, 0.0858, 0.9904], ["O", 0.1201, 0.2241, 0.6034], ["Y", 0.5917, 0.7998, 0.7084], ["O", 0.2812, 0.3588, 0.7762], ["Y", 0.0306, 0.0927, 0.7056], ["Y", 0.4662, 0.0465, 0.8961], ["O", 0.8159, 0.4544, 0.5741], ["Pr", 0.1401, 0.6534, 0.619], ["Y", 0.6448, 0.5602, 0.9034], ["O", 0.1303, 0.937, 0.7341], ["O", 0.5426, 0.4534, 0.5811], ["Y", 0.9088, 0.3369, 0.8549], ["O", 0.01, 0.115, 0.1604], ["Y", 0.1907, 0.0537, 0.1482], ["Pr", 0.5119, 0.6169, 0.2061], ["O", 0.25, 0.628, 0.7876], ["O", 0.9255, 0.0317, 0.5631], ["Y", 0.7169, 0.3868, 0.2031], ["Pr", 0.7156, 0.8489, 0.0099], ["Pr", 0.0423, 0.3327, 0.179], ["O", 0.7038, 0.1413, 0.5238], ["Y", 0.6601, 0.2358, 0.9433], ["O", 0.5659, 0.2842, 0.096], ["Pr", 0.5992, 0.1037, 0.2018], ["Y", 0.9034, 0.8445, 0.5333], ["O", 0.0916, 0.6659, 0.989], ["Y", 0.3705, 0.2963, 0.1517], ["O", 0.7523, 0.2062, 0.2635], ["O", 0.1108, 0.0136, 0.3424], ["Y", 0.8535, 0.1258, 0.3994], ["O", 0.122, 0.5201, 0.2375], ["O", 0.4807, 0.9017, 0.5792], ["O", 0.812, 0.6951, 0.4389], ["O", 0.355, 0.1257, 0.0387], ["Y", 0.4, 0.5064, 0.6999], ["Y", 0.9784, 0.8979, 0.2233], ["O", 0.0699, 0.5152, 0.4857], ["O", 0.9936, 0.2635, 0.3978], ["O", 0.297, 0.6957, 0.3313], ["O", 0.3947, 0.4509, 0.2652], ["O", 0.6218, 0.0313, 0.0082], ["Y", 0.4762, 0.3547, 0.4175], ["O", 0.9671, 0.7414, 0.6893], ["O", 0.7196, 0.391, 0.8363], ["Y", 0.5052, 0.0673, 0.4843], ["Y", 0.6855, 0.8262, 0.353], ["O", 0.4682, 0.5312, 0.8722], ["O", 0.2232, 0.3414, 0.0328], ["O", 0.3343, 0.1119, 0.7777], ["O", 0.5913, 0.7471, 0.8964], ["O", 0.1721, 0.8663, 0.1882], ["O", 0.0092, 0.4718, 0.7441], ["O", 0.8839, 0.4728, 0.2226], ["O", 0.2894, 0.3326, 0.4627], ["O", 0.3096, 0.5659, 0.5421], ["Y", 0.4103, 0.7246, 0.5023], ["O", 0.6302, 0.4543, 0.3474], ["Y", 0.9599, 0.6003, 0.3526], ["Pr", 0.0281, 0.8385, 0.8747], ["O", 0.8951, 0.9957, 0.8203], ["Y", 0.2416, 0.4993, 0.3807], ["O", 0.4881, 0.2344, 0.5714], ["Y", 0.8593, 0.5953, 0.7267], ["O", 0.6553, 0.7811, 0.1785], ["O", 0.3649, 0.6731, 0.0739], ["O", 0.6885, 0.6357, 0.69], ["Y", 0.1675, 0.1756, 0.4174], ["O", 0.9072, 0.9013, 0.0465], ["O", 0.454, 0.686, 0.6796], ["Y", 0.6781, 0.5657, 0.5014], ["O", 0.7343, 0.8846, 0.6148], ["O", 0.872, 0.2345, 0.6919], ["O", 0.574, 0.9691, 0.3434], ["O", 0.8298, 0.6549, 0.9105], ["Y", 0.2259, 0.1979, 0.9077], ["O", 0.8456, 0.9374, 0.3508], ["O", 0.3042, 0.0685, 0.5222], ["Pr", 0.1597, 0.4829, 0.8966], ["O", 0.5629, 0.6859, 0.3996], ["O", 0.466, 0.1964, 0.3148], ["Y", 0.1954, 0.6842, 0.1535], ["O", 0.9723, 0.7123, 0.2029], ["O", 0.6579, 0.5318, 0.0884], ["O", 0.6171, 0.1391, 0.7863], ["Y", 0.1988, 0.8589, 0.3869], ["O", 0.9877, 0.4324, 0.0009], ["O", 0.1297, 0.0258, 0.9734], ["Y", 0.9855, 0.3609, 0.5689], ["O", 0.0452, 0.2119, 0.8641]]}, "run_times": ["r²SCAN and HSE06 on the channel's crystal in our DFT code (8 atoms): 26 s on 16 vCPUs (Intel Xeon).", "melt, quench and vibrations of the glass with PET-MAD, 6 runs (100 atoms): 2,038 to 2,684 s each on 4 vCPUs (AMD EPYC).", "r²SCAN relaxation of the glass in our DFT code, 6 runs (100 atoms): 202 to 702 s each on 16 vCPUs (AMD EPYC).", "levels of the glass in our DFT code, once with HSE06 and twice with dielectric-dependent PBE0, 6 runs (100 atoms): 234 to 413 s each on 16 vCPUs (AMD EPYC, Intel Xeon).", "melt and quench of the insulator on the channel with PET-MAD, 10 runs (214 atoms): 540 to 1,103 s each on 16 vCPUs (AMD EPYC, Intel Xeon).", "r²SCAN relaxation of the stack in our DFT code, 10 runs (214 atoms): 130 to 436 s each on 16 vCPUs (AMD EPYC, Intel Xeon)."]}